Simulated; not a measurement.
{"formula": "Ba2CrTiO6", "space_group": "I4/mmm", "property": "magnetic ground state among collinear orders", "method": {"name": "r²SCAN+U (U = 1 eV on Cr and 1.4 eV on Ti)", "program": "dft", "known_error": "On oxides and halides with a U in our tests, it told rightly whether a magnet has a net moment or is an antiferromagnet in 158 of 184, missed measured ordered moments by 0.3 μB on average, and gave an order to 10 of 11 that really have none. Its competing phases and elements may have used any of our builds. Put on one zero, their energies agreed within 0.13 meV per atom in nine of ten, but about one magnetic run in fifty ended in another state."}, "notes": ["The moments are spins alone, and a site's is that within a sphere whose radius is about 0.4 of its atom's shortest bond.", "A label such as O2 counts that element's sites, in the structure's order.", "With a U, an order of the d orbitals can distort a crystal far more than it really does."], "caution": "Some of these results are doubtful; see the notes after them.", "values": {"magnetic_order": "antiferromagnetic", "kind_of_order_is_decided_in_this_method": true, "net_moment_μB_per_formula_unit": 0.0, "site_moments_μB": {"Cr": [1.71, -1.71], "O2": [0.03, -0.03]}, "list_of_orders": [{"order": "parallel spins", "energy_meV_per_magnetic_atom": 0}, {"order": "spins opposed in half of the Cr–Cr pairs at 5.60 Å", "energy_meV_per_magnetic_atom": 1.9}, {"order": "the ground state's order (spins opposed in 2/3 of the Cr–Cr pairs at 5.60 Å)", "energy_meV_per_magnetic_atom": 5.1}, {"order": "no moments", "energy_meV_per_magnetic_atom": 1440}]}, "structure": {"cell": {"a": 5.572, "c": 8.002}, "sites": [["Ba", "4d", 0, 0.5, 0.25], ["Cr", "2a", 0, 0, 0], ["Ti", "2b", 0, 0, 0.5], ["O", "4e", 0, 0, 0.2544], ["O", "8h", 0.2444, 0.2444, 0]], "relaxed_in": "r²SCAN+U (U = 1 eV on Cr and 1.4 eV on Ti)", "starting_structure": "a calculated one from the Alexandria database"}, "ground_state": {"method": "r²SCAN+U", "program": "dft", "energy_above_hull_meV_per_atom": 63}, "notes_on_the_results": {"notes": ["By their coarse meshes of k-points, the list's energies can be several meV off.", "The crystal's structure is within 0.1 Å of space group Fm-3m.", "The crystal's relaxation began in space group Fm-3m with 10 atoms in the primitive cell, and didn't keep that symmetry.", "Spins are parallel out to 5.57 Å, and opposed in all of the Cr–Cr pairs at 5.62 Å and in none at 7.88 Å. The spins form alternating (001) layers, 4.0 Å apart. In the usual cubic axes of the undistorted crystal, they are (100) layers.", "This is the lowest state found from seven collinear starts. The list's distances and energies, per Cr, are from rougher runs with fewer k-points, on the structure to which parallel spins first relaxed. With the two compared states relaxed and with the full k-points, this state lies 13.6 meV per Cr below parallel spins.", "This order ends lower than in the list, after a relaxation that strains the crystal by up to 1.1% and shifts atoms by up to 0.05 Å.", "Parallel spins gain 6.7 meV per Cr by a distortion that changes the crystal's symmetry, to which an opposed order led, and the comparison allows for that.", "The electrons with a U may settle in several states, and this is the lowest that a search found in this cell. The orbitals with a U have less symmetry than the starting structure, and the atoms were free to follow. A run that starts from free atoms' orbitals, with high parallel spins, ends instead in another metallic state. That lies 3 meV per atom above the lowest state that a search of the orbitals finds, with both on a starting guess that a learned potential had relaxed and DFT hadn't.", "In our tests on oxides of tetravalent or pentavalent Cr, so narrow a gap in r²SCAN with a U was typically a quarter of HSE06's. So it may be several times too narrow, though the only one that we could set against measurement was too wide."]}}